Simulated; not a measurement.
{"formula": "SnO2", "space_group": "P4_2/mnm", "property": "a dopant's or impurity's charge states, levels and formation energy", "of": {"defect": "interstitial K"}, "series": ["Guests between the atoms in SnO2 (P4_2/mnm)", "K between the atoms in different crystals"], "results": {"r²SCAN": {"method": {"name": "r²SCAN supercell at one k-point, searched from several starting structures in PBEsol, corrected for its size, and set against HSE06's band edges, with the energies of the states that are stable or nearly so from a larger supercell of 144 atoms", "program": "VASP 6.6.1 for the supercells and the alignment of the band edges, and our DFT code for the host's permittivities, gap in HSE06 and competing phases, with our own scripts for the search, the relaxations and the size correction", "known_error": "As it's run here, against 10 measured levels of interstitials (all in Si or Ge), this method was 0.08 eV off on average, or 7% of the gap (18% at worst), where guessing mid-gap is 27% off. Any that it didn't find in the gap (2) count as at its edge. That passed our mark. The tests of the method as it's run here weren't blind: the calculation, and our rules for which values count, were refined after results on those cases had been seen, though nothing was fitted to them. Formation energies were checked only for 8 interstitial 3d metals in Si, and were 0.43 eV (16%) from measured ones on average, and mostly too low.", "formation_energies": "They are VASP's, all lowered by 0.01 eV, which is our DFT code's difference from it on single points at a charge of +1, each with its own elements. That is because VASP's PAW files here are lighter."}, "values": {"host_band_gap_in_HSE06_eV": 2.85, "stable_charges": [1, 0], "transition_levels": [{"charges": "+1/0", "rests_on": "a hydrogen-like model with r²SCAN's band mass", "above_valence_band_eV": 2.83, "below_conduction_band_eV": 0.02, "kind": "shallow donor"}], "formation_energy_with_fermi_level_at_valence_band_top_eV": {"+1": 3.0, "0": 5.83}, "formation_energy_with_fermi_level_in_mid_gap_eV": 4.42, "growth_for_these_energies": {"favours_the_defect": "most", "chemical_potentials_from_elements_at_0_K_eV": {"K": -1.5}, "in_equilibrium_with": ["elemental Sn", "solid K₂Sn₃O₇ from the Materials Project"]}}, "bader_charges": {"method": "Bader's partition of r²SCAN's density in our DFT code, on VASP's structures and spins, in units of e. They are usually much smaller than formal charges.", "by_the_cell's_charge": {"+1": {"guest": 0.69, "nearest_neighbours": [{"element": "Sn", "count": 2, "mean_charge": 2.56, "in_the_perfect_crystal": 2.63}, {"element": "O", "count": 6, "mean_charge": -1.29, "in_the_perfect_crystal": -1.31}]}}}, "second_code": {"method": "Our DFT code repeated the stable states in r²SCAN as single points on VASP's structures and spins, with its own PAW files and its own energies of the elements. It then searched each for a lower electronic state, with the spin free and the atoms held. The structures, the band edges, any change in a larger supercell and any hydrogen-like estimate are taken from the first calculation, so those aren't checked.", "formation_energy_from_the_elements_in_mid_gap": {"VASP_eV": 2.94, "dft_eV": 2.92, "difference_as_percent": -0.5}, "search_by_charge": {"+1": "It found no state more than 0.05 eV lower."}}}, "HSE06": {"method": {"name": "HSE06 supercell at one k-point, with the atoms relaxed from where r²SCAN left them after a search in PBEsol, and corrected for its size, with r²SCAN's changes of energy in a larger supercell of 144 atoms", "program": "Our DFT code, after the semilocal runs in VASP 6.6.1, with our own scripts for the search, the relaxations and the size correction", "known_error": "As it's run here, against 9 measured levels of interstitials (all in Si or Ge), this method was 0.13 eV off on average, or 12% of the gap (28% at worst), where guessing mid-gap is 26% off. Any that it didn't find in the gap (2) count as at its edge. That missed our pass mark, since it lacked over a fifth of the levels. It gave no value for 1 more. The tests of the method as it's run here weren't blind: the calculation, and our rules for which values count, were refined after results on those cases had been seen, though nothing was fitted to them."}, "values": {"host_band_gap_eV": 2.86, "stable_charges": [1, 0], "transition_levels": [{"charges": "+1/0", "rests_on": "a hydrogen-like model with r²SCAN's band mass", "above_valence_band_eV": 2.84, "below_conduction_band_eV": 0.03, "kind": "shallow donor"}]}}, "DD-RSH-CAM": {"method": {"name": "DD-RSH-CAM supercell at one k-point, with the atoms relaxed from where r²SCAN left them after a search in PBEsol, and corrected for its size, with r²SCAN's changes of energy in a larger supercell of 144 atoms", "program": "Our DFT code, after the semilocal runs in VASP 6.6.1, with our own scripts for the search, the relaxations and the size correction", "known_error": "As it's run here, against 9 measured levels of interstitials (all in Si or Ge), this method was 0.23 eV off on average, or 20% of the gap (54% at worst), and mostly too high, where guessing mid-gap is 26% off. Any that it didn't find in the gap (2) count as at its edge. That missed our pass mark, since it lacked over a fifth of the levels. It gave no value for 1 more. The tests of the method as it's run here weren't blind: the calculation, and our rules for which values count, were refined after results on those cases had been seen, though nothing was fitted to them."}, "values": {"host_band_gap_eV": 4.14, "stable_charges": [1, 0], "transition_levels": [{"charges": "+1/0", "rests_on": "a hydrogen-like model with r²SCAN's band mass", "above_valence_band_eV": 4.12, "below_conduction_band_eV": 0.03, "kind": "shallow donor"}]}}}, "agreement": "The functionals r²SCAN, HSE06 and DD-RSH-CAM agree that this defect can turn positive (a donor level), and that it is stable at a charge of +1 and 0. A level counts here however deep it is, and needn't dope the crystal. The one level that can be compared is (+1/0): r²SCAN, HSE06 and DD-RSH-CAM make it shallow by the same hydrogen-like model, and differ by 1% of the gap. These results aren't independent: the hybrids start from r²SCAN's structures and spins, or from each other's, and try no other charge, and r²SCAN takes HSE06's band edges.", "formation_energy_from_the_elements_in_mid_gap": {"about": "The guest comes from its element at 0 K, and any atom that it replaces returns to its own, so no compound limits their chemical potentials. The Fermi level is in the middle of HSE06's gap, and each method has its own lowest charge there. The elements have r²SCAN's structures and magnetic orders in each method, but for weak moments and moves worth under 0.05 eV, and any change that r²SCAN found in a larger supercell is added in each. Unless it's noted otherwise, the r²SCAN and rev-vdW-DF2 values are VASP's, shifted by our DFT code's difference from it on single points in r²SCAN. The HSE06 value comes from the same code and supercells as its levels, with no dispersion forces. The rev-vdW-DF2 value comes from single points in VASP on r²SCAN's structures and spins, at each charge within 0.5 eV of the lowest in r²SCAN. HSE06's and rev-vdW-DF2's formation energies haven't been checked against measurements.", "r²SCAN": {"program": "VASP, shifted towards our DFT code", "charge": 1, "energy_eV": 2.92}, "HSE06": {"program": "our DFT code", "charge": 1, "energy_eV": 3.26, "by_charge_with_fermi_level_at_valence_band_top_eV": {"+1": 1.83}}, "rev-vdW-DF2": {"program": "VASP, shifted towards our DFT code", "charge": 1, "energy_eV": 2.63}, "agreement": {"on_the_sign": "they agree", "spread_eV": 0.63, "spread_as_percent_of_the_mean_size": 21}}, "explaining_quantities": {"about": "These are for the first supercell, and the charges that came out stable, except those whose energy is only an estimate. Each functional relaxes from the last one's structure, and stops once it's predicted to gain under 8 meV more (16 in r²SCAN, after its first step), so distances may be a few hundredths of an Å off its own minimum, or still the last one's. One k-point can split bonds that should be equal, by as much as 6% for a soft centre in a narrow gap, and so a splitting of that size doesn't show a real distortion. A guest's move off its site may be false too. Orbitals are Kohn–Sham ones at the supercell's one k-point, which misses the band edges, and count from that functional's own valence-band top with no correction for the cell's charge, so they aren't transition levels. The nearest atoms needn't all be bonded.", "host_band_edges_on_r²SCAN's_structure_with_the_mean_potentials_aligned": {"r²SCAN": {"valence_band_top_eV": 0.0, "conduction_band_bottom_eV": 1.8}, "HSE06": {"valence_band_top_eV": -0.92, "conduction_band_bottom_eV": 1.93}}, "host_static_permittivity_in_r²SCAN_principal_values": [9.6, 12.0, 12.0], "r²SCAN": {"moments_and_shares": "within VASP's atomic spheres", "by_charge": {"+1": {"nearest_atoms_Å": {"O": [2.25, 2.25, 2.27, 2.27, 2.71, 2.71], "Sn": [2.72, 2.73, 2.78, 2.78]}, "largest_move_of_a_host_atom_Å": 0.43, "the_cell's_moment_μB": 0, "highest_filled_orbital": {"eV": -0.25, "percent_on_the_guest": 1}, "lowest_empty_orbital": {"eV": 2.63, "percent_on_the_guest": 1}}}}, "HSE06": {"moments_and_shares": "Hirshfeld's and Voronoi's, in our DFT code", "by_charge": {"+1": {"nearest_atoms_Å": {"O": [2.23, 2.23, 2.26, 2.26, 2.72, 2.73], "Sn": [2.73, 2.73, 2.78, 2.78]}, "largest_move_of_a_host_atom_Å": 0.41, "the_cell's_moment_μB": 0, "highest_filled_orbital": {"eV": -0.25, "percent_on_the_guest": 1}, "lowest_empty_orbital": {"eV": 3.75, "percent_on_the_guest": 0}}}}, "DD-RSH-CAM": {"moments_and_shares": "Hirshfeld's and Voronoi's, in our DFT code", "by_charge": {"+1": {"nearest_atoms_Å": {"O": [2.22, 2.22, 2.24, 2.24, 2.74, 2.74], "Sn": [2.72, 2.72]}, "largest_move_of_a_host_atom_Å": 0.39, "the_cell's_moment_μB": 0, "highest_filled_orbital": {"eV": -0.24, "percent_on_the_guest": 1}, "lowest_empty_orbital": {"eV": 5.09, "percent_on_the_guest": 0}}}}}, "structure": {"host": {"relaxed_in": "r²SCAN", "relaxed_by": "our DFT code", "cell": {"a": 4.759, "c": 3.201}, "sites": [["Sn", "2a", 0, 0, 0], ["O", "4f", 0.3059, 0.3059, 0]], "starting_structure": "a measured one from the Crystallography Open Database"}, "defect_in_r²SCAN": {"supercell_vectors_Å": [[9.519, 0.0, 0.0], [0.0, 9.519, 0.0], [0.0, 0.0, 9.603]], "the_16_nearest_atoms_from_the_guest_by_charge_Å": {"+1": [["O", -1.2, 1.78, -0.67], ["O", 1.2, -1.78, -0.67], ["O", -1.72, -1.15, 0.93], ["O", 1.73, 1.14, 0.93], ["O", -1.41, -0.85, -2.15], ["O", 1.42, 0.85, -2.15], ["Sn", -2.63, 0.06, -0.69], ["Sn", 2.64, -0.07, -0.68], ["Sn", 0.05, 2.61, 0.95], ["Sn", -0.05, -2.61, 0.96], ["O", 0.87, -1.41, 2.42], ["O", -0.87, 1.42, 2.42], ["Sn", 0.03, -2.41, -2.27], ["Sn", -0.03, 2.41, -2.27], ["Sn", -2.39, -0.04, 2.54], ["Sn", 2.39, 0.03, 2.54]]}}}, "notes": {"on all the methods": ["Charges from +1 to −1 were calculated, in a supercell of 72 atoms whose images lie 9.5 Å apart. There, at one mean-value k-point, away from Γ, VASP relaxed twelve defect structures with PBEsol, and then, with r²SCAN, the best at each charge that the defect held. A relaxation stops, often at its first step in the second functional, once it is predicted to gain under 4 meV more in the first or 8 meV in the second (16 after its first step), and that gain is counted. One that runs out of steps may have up to 50 meV left. The size correction (after Kumagai and Oba) uses a static permittivity of 9.6 to 12.0 by axis. Of the structures in PBEsol, 4 began from random places, at a charge of +1. Where PBEsol left other forms near the best there, the lowest few were relaxed in r²SCAN too. That stage found no clearly lower state that is counted. Since the first supercell's size can decide between close structures, two more of them, at a charge of +1, were relaxed in r²SCAN in a larger one too. No clearly lower state came of that.", "Only its likeliest places and some random ones were calculated, so a lower one may have been missed.", "A guest that takes a host atom's site, and leaves that atom between the others, can count as this defect too, but the search often misses such forms. The values aren't compared with those of the two as separate defects, which may cost less.", "Only the nearest neighbours are listed, so longer bonds may be left out.", "Every value leaves out spin–orbit coupling, which in r²SCAN hardly changes the host's gap.", "The host was relaxed with its symmetry kept. On a coarser k-mesh that both codes took, VASP's gap with the supercell's PAW files differs from our DFT code's in HSE06 by −0.016 eV (−0.5%), and in DD-RSH-CAM by −0.038 eV (−0.9%).", "DD-RSH-CAM's share of exact exchange comes from the electronic permittivity in r²SCAN, and wasn't made self-consistent. Fitted to the screening in the random-phase approximation on r²SCAN's bands, its inverse range is 1.46 Å⁻¹.", "The search can still miss a lower structure. In 91 settled defects of a random sample, twelve further random starting structures at each charge that they held lowered the least energy at some Fermi level by over 0.1 eV in 11, in r²SCAN's first supercell. The median of those falls was 0.4 eV (17% of the gap), and the largest 1.9 eV. Counting unstable charges too, 27 of 424 states fell by over 0.1 eV. This record's values include no such further random structures.", "To scale any error here, 0.1 eV is 3.5% of this crystal's gap in HSE06. The tests and other runs of ours that the methods' notes cite mostly used earlier builds of the programs."], "on r²SCAN": ["Aligned by the mean electrostatic potential, HSE06's valence-band top lies 0.92 eV below r²SCAN's, and its conduction-band bottom 0.13 eV above r²SCAN's, whose gap is 1.80 eV with the supercell's settings. Unless it is said below, a deep level stays put while those edges move, so its depth changes by that edge's shift.", "With r²SCAN, VASP also relaxed the states that are stable or nearly so in a larger supercell, of 144 atoms whose images lie 13.5 Å apart, and corrected them likewise. That changed their energies by +0.09 eV at +1. The results include those changes, while the structures are the first cell's. Any other charge takes the change of the nearest one that was repeated. Counting from the valence-band top, the first cell alone gave (+1/0) shallow, about 0.025 eV from the conduction-band bottom by a hydrogen-like model.", "The level (+1/0) is shallow: no deeper state of its electron was found by a search that began in PBEsol, and a hydrogen-like model with a calculated band mass of 0.22 free-electron masses binds it by roughly 0.025 eV.", "At a charge of +1, it has 6 O at 2.25 to 2.71 Å and 2 Sn at 2.72 Å.", "From its element at 0 K, whatever else that would form, it costs 1.50 eV less.", "O₂ is taken as no richer than at 1000 K and 1 bar, and all else is at 0 K.", "HSE06 often makes so wide a gap too narrow, by a few tenths of an eV or, in the widest, by over 2 eV, so levels may lie further from one edge or both than is given, and one just inside the true gap may be missed. The edges' error also passes into the formation energies of charged states, and of those with a shallow or localised carrier.", "The chemical potentials rest on energies at 0 K in r²SCAN, by our DFT code, of the elements, the host and any competing phases, each relaxed within its symmetry and searched for lower magnetic states in small cells. Those phases were picked from lists of known and predicted crystals by earlier calculations and learned potentials' estimates, so one may have been missed. Unmeasured cells that seem to be only the host with a little of the guest weren't counted.", "The potentials depend on a compound of which our lists have no measured structure. If it isn't really so stable, the defect would usually cost less."], "on HSE06": ["Our DFT code then relaxed the perfect cell and two of the defect's structures in HSE06, on the same lattice. The perfect cell's atoms hardly moved. The valence-band top and the gap of 2.86 eV are HSE06's by our DFT code for the crystal's own cell, whose atoms were relaxed likewise, but on a k-mesh and with its symmetry kept. That widened the gap by 0.01 eV.", "At each structure's end our DFT code searched for a lower electronic state, with the net spin free. The atoms were held in that search, so it can miss a state that is lower only once they have moved. For the states that count it found none more than 0.03 eV lower.", "With r²SCAN, VASP also relaxed the states that are stable or nearly so in a larger supercell, of 144 atoms whose images lie 13.5 Å apart, and corrected them likewise. That changed their energies by +0.09 eV at +1. HSE06 wasn't run in that cell, and its energies at those charges are given the same changes. Any other charge takes the change of the nearest one that was repeated.", "As the Fermi level rises through the gap, the defect's charge goes from +1 to 0. (+1/0) is shallow: no deeper state of its electron was found, and a hydrogen-like model with a calculated band mass of 0.22 free-electron masses binds it by roughly 0.025 eV. No negative state was found to be stable in the gap.", "Counting from the valence-band top, the study from r²SCAN's energies, in HSE06's gap of 2.85 eV on r²SCAN's structure, has (+1/0) shallow, about 0.025 eV from the conduction-band bottom by a hydrogen-like model.", "At a charge of +1, it has 5 O at 2.23 to 2.72 Å.", "In HSE06 some of the charge is in a band at a charge of 0, so that state is left out.", "The defect's own relaxation in HSE06 gained 0.02 eV at +1.", "These further numbers aren't settled. A state at a charge of 0 isn't counted, since some of the charge is in a band. If it is counted, then by HSE06's own states, at +1 and 0, (+1/0) lies 0.62 eV inside the conduction band. The energy of so spread an electron depends on the cell. At its one k-point, the perfect crystal's lowest empty level lies 1.00 eV above the conduction-band bottom, and the electron gains up to 0.15 eV by exchange with itself.", "A shallow level's depth isn't the hybrid's own, since the model takes the mass and permittivity that the study in r²SCAN used. HSE06 often makes so wide a gap too narrow, by a few tenths of an eV or, in the widest, by over 2 eV, so levels may lie further from one edge or both than is given, and one just inside the true gap may be missed."], "on DD-RSH-CAM": ["Our DFT code then relaxed the perfect cell and two of the defect's structures in DD-RSH-CAM, on the same lattice. The perfect cell's atoms moved by up to 0.01 Å, which gained 0.02 eV, and the defect's structures were given the same moves beforehand. The valence-band top and the gap of 4.14 eV are DD-RSH-CAM's by our DFT code for the crystal's own cell, whose atoms were relaxed likewise, but on a k-mesh and with its symmetry kept. That widened the gap by 0.02 eV. DD-RSH-CAM's share of exact exchange falls from 100% at short range to 24% at long range, which is the inverse of the crystal's electronic permittivity, and is half way between at 0.3 Å.", "At each structure's end our DFT code searched for a lower electronic state, with the net spin free. The atoms were held in that search, so it can miss a state that is lower only once they have moved. For the states that count it found none more than 0.03 eV lower.", "With r²SCAN, VASP also relaxed the states that are stable or nearly so in a larger supercell, of 144 atoms whose images lie 13.5 Å apart, and corrected them likewise. That changed their energies by +0.09 eV at +1. DD-RSH-CAM wasn't run in that cell, and its energies at those charges are given the same changes. Any other charge takes the change of the nearest one that was repeated.", "As the Fermi level rises through the gap, the defect's charge goes from +1 to 0. (+1/0) is shallow: no deeper state of its electron was found, and a hydrogen-like model with a calculated band mass of 0.22 free-electron masses binds it by roughly 0.025 eV. No negative state was found to be stable in the gap.", "Counting from the valence-band top, the study from r²SCAN's energies, in HSE06's gap of 2.9 eV, has (+1/0) shallow, about 0.025 eV from the conduction-band bottom by a hydrogen-like model.", "At a charge of +1, it has 4 O at 2.22 to 2.24 Å.", "In DD-RSH-CAM some of the charge is in a band at a charge of 0, so that state is left out.", "The defect's own relaxation in DD-RSH-CAM gained 0.08 eV at +1.", "These further numbers aren't settled. A state at a charge of 0 isn't counted, since some of the charge is in a band. If it is counted, then by DD-RSH-CAM's own states, at +1 and 0, (+1/0) lies 0.36 eV inside the conduction band. The energy of so spread an electron depends on the cell. At its one k-point, the perfect crystal's lowest empty level lies 1.07 eV above the conduction-band bottom, and the electron gains up to 0.45 eV by exchange with itself.", "A shallow level's depth isn't the hybrid's own, since the model takes the mass and permittivity that the study in r²SCAN used. In our tests on oxides of Zn, Cd or main-group metals, DD-RSH-CAM's gap was usually wider than the measured one, in nine of them by 0.7 eV on average. So this gap may be too wide, and levels may lie nearer one edge or both than is given."]}, "run_times": ["HSE06 single point, with a search for lower states, in our DFT code (72 atoms): 282 s on 8 vCPUs (AMD EPYC).", "HSE06 relaxation, with a search for lower states, in our DFT code (72 atoms): 135 s on 8 vCPUs (AMD EPYC).", "HSE06 band edges of the host in our DFT code (6 atoms): 7 s on 16 vCPUs (AMD EPYC).", "HSE06 relaxation of the host's own cell in our DFT code (6 atoms): 16 s on 8 vCPUs (AMD EPYC).", "HSE06 band edges of the host in our DFT code (6 atoms): 15 s on 8 vCPUs (AMD EPYC).", "HSE06 relaxation, with a search for lower states, in our DFT code, 2 runs (73 atoms): 20 to 22 s each on one H200.", "DD-RSH-CAM single point, with a search for lower states, in our DFT code (72 atoms): 334 s on 8 vCPUs (AMD EPYC).", "DD-RSH-CAM relaxation, with a search for lower states, in our DFT code (72 atoms): 217 s on 8 vCPUs (AMD EPYC).", "DD-RSH-CAM band edges of the host in our DFT code (6 atoms): 11 s on 16 vCPUs (AMD EPYC).", "DD-RSH-CAM relaxation of the host's own cell in our DFT code (6 atoms): 16 s on 8 vCPUs (AMD EPYC).", "DD-RSH-CAM band edges of the host in our DFT code (6 atoms): 15 s on 8 vCPUs (AMD EPYC).", "DD-RSH-CAM relaxation, with a search for lower states, in our DFT code, 2 runs (73 atoms): 24 to 31 s each on one H200.", "HSE06 single point of a reference in our DFT code (1 atoms): 16 s on 8 vCPUs (AMD EPYC).", "r²SCAN single point, with a search for lower states, in our DFT code, 2 runs (72 to 73 atoms): 32 to 58 s each on 8 vCPUs (AMD EPYC, Intel Xeon).", "r²SCAN single point of a reference in our DFT code (1 atoms): 4 s on 8 vCPUs (AMD EPYC)."]}